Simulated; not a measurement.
{"formula": "Mn2Rh5GeB2", "space_group": "P4/mbm", "property": "magnetic ground state among collinear orders", "method": {"name": "r²SCAN", "program": "dft", "known_error": "On metals of V to Ni other than oxides and halides in our tests, it told rightly whether a magnet has a net moment or is an antiferromagnet in 82 of 96, made strong magnets' net moments 14% too large on average, and gave moments to 13 of 22 that have no magnetic order. Its competing phases and elements may have used any of our builds. Put on one zero, their energies agreed within 0.13 meV per atom in nine of ten, but about one magnetic run in fifty ended in another state."}, "notes": ["The moments are spins alone, and a site's is that within a sphere whose radius is about 0.4 of its atom's shortest bond.", "Plain r²SCAN's moments in the antiferromagnetic metals that we tested were about right where the measured ones are large, but 1 to 2 μB too high where those are about 2 μB or less. Plain r²SCAN also gives moments, small or large, to many metals that have no magnetic order."], "caution": "Some of these results are doubtful; see the notes after them.", "structure": {"cell": {"a": 9.297, "c": 2.892}, "sites": [["Mn", "4g", 0.1753, 0.6753, 0], ["Rh", "2c", 0, 0.5, 0.5], ["Rh", "8j", 0.072, 0.2127, 0.5], ["Ge", "2a", 0, 0, 0], ["B", "4g", 0.3746, 0.8746, 0]], "relaxed_in": "r²SCAN", "starting_structure": "a calculated one from the Alexandria database"}, "values": {"magnetic_order": "antiferromagnetic", "kind_of_order_is_decided_in_this_method": true, "net_moment_μB_per_formula_unit": 0.0, "site_moments_μB": {"Mn": [4.13, -4.13]}, "list_of_orders": [{"order": "the ground state's order (spins opposed in all of the Mn–Mn pairs at 2.91 Å, none at 4.60 Å, none at 4.85 Å and none at 6.86 Å)", "energy_meV_per_magnetic_atom": -61}, {"order": "spins opposed in all of the Mn–Mn pairs at 2.91 Å, none at 4.60 Å, half at 4.85 Å and all at 6.86 Å", "energy_meV_per_magnetic_atom": -28}, {"order": "spins opposed in all of the Mn–Mn pairs at 2.91 Å, all at 4.60 Å, half at 4.85 Å and none at 6.86 Å", "energy_meV_per_magnetic_atom": -17.5}, {"order": "spins opposed in all of the Mn–Mn pairs at 2.91 Å, all at 4.60 Å, half at 4.85 Å and all at 6.86 Å", "energy_meV_per_magnetic_atom": -16.0}, {"order": "parallel spins", "energy_meV_per_magnetic_atom": 0}]}, "ground_state": {"method": "r²SCAN", "program": "dft", "energy_above_hull_meV_per_atom": 0}, "notes_on_the_results": {"notes": ["By their coarse meshes of k-points, the list's energies can be several meV off.", "Spins are opposed in all of the Mn–Mn pairs at 2.89 Å. The spins form alternating (001) layers, 2.9 Å apart.", "This is the lowest state found from 12 collinear starts. The list's distances and energies, per Mn, are from rougher runs with fewer k-points, on the structure relaxed from parallel spins. With the two compared states relaxed and with the full k-points, this state lies 65 meV per Mn below parallel spins. The list leaves out further states, from −14.8 up."]}}